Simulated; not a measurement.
{"formula": "PtVO4", "space_group": "I4_1md", "property": "spontaneous polarisation and its reversal", "method": {"name": "r²SCAN, with a search for a non-polar structure from which the Berry phase could be followed, at 0 K", "program": "The DFT code, with our own scripts for that search", "known_error": "In our tests on eight crystals a second program repeated the reference's energy within about 4 meV per atom, but those references all had sound paths to their crystals, and lay less than 200 meV per atom above them."}, "notes": ["The reference was relaxed with its symmetry held, and is given with its own axes, origin and order of sites.", "References were sought only in the cell of the crystal's magnetic order. An antipolar order that needs a larger cell wasn't tried, and could lie far lower, even below the crystal.", "The values leave out spin–orbit coupling.", "The remaining notes are on the crystal's structure and ground state.", "r²SCAN can choose the wrong magnetic order, or give one to a crystal that really has none."], "caution": "Some of these results are doubtful; see the notes after them.", "values": {"spontaneous_polarisation_μC_per_cm2": null, "switching_barrier_upper_bound_meV_per_atom": null, "polar_well_depth_upper_bound_meV_per_atom": null, "ideal_switching_field_upper_bound_MV_per_cm": null, "reference_energy_above_the_crystal_meV_per_atom": 273, "reference_structure": {"space_group": "Imma", "cell": {"a": 6.315, "b": 6.621, "c": 6.941}, "sites": [["Pt", "4e", 0, 0.25, 0.2323], ["V", "4e", 0, 0.25, 0.6118], ["O", "8h", 0, 0.0466, 0.761], ["O", "8i", 0.2278, 0.25, 0.4642]]}}, "structure": {"cell": {"a": 6.37, "c": 6.118}, "sites": [["Pt", "4a", 0, 0, 0], ["V", "4a", 0, 0, 0.4966], ["O", "8b", 0, 0.3026, 0.5043], ["O", "8b", 0, 0.3102, 0.9894]], "relaxed_in": "r²SCAN", "starting_structure": "a calculated one from the Open Quantum Materials Database"}, "ground_state": {"method": "r²SCAN", "program": "dft", "energy_above_hull_meV_per_atom": 37, "magnetic_order": "antiferromagnetic"}, "notes_on_the_results": {"notes": ["No polarisation or barrier is given. The reference is a non-polar structure halfway to the reversed crystal, but its moments aren't the crystal's. Each atom is taken straight to a nearby place of its kind in the reversed copy, so routes on which a group turns far, and most on which layers slide, aren't tried.", "Another reference, in space group P4/mmm, lies 531 meV per atom above the crystal. It gives no polarisation, since it came out with no gap, or one under 0.15 eV, which in a magnet may be a failing of the calculation.", "With no path to it, a reference this high says little of how firmly the crystal is polar, and no depth is given for the polar well.", "The remaining notes are on the crystal's structure and ground state.", "Without a U, the gap in r²SCAN of a compound with moments on an open d shell can be several times too narrow."]}, "run_times": {"this_property": ["r²SCAN relaxation, 6 runs (24 atoms, spin-polarised): from 10 s (60 k-points, 2 steps) to 63 s (360 k-points, 5 steps) on 16 vCPUs (AMD EPYC), summing to 3.9 min.", "r²SCAN single point (24 atoms, 128 k-points, spin-polarised): 13 s on 16 vCPUs (AMD EPYC).", "r²SCAN single point with band energies, 2 runs (24 atoms, 128 k-points, spin-polarised): 17 s (bands at 15 k-points) and 32 s (bands at 112 k-points) on 16 vCPUs (AMD EPYC).", "Together these used 79 vCPU-minutes."]}}